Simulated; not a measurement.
{"formula": "TcHBrCl6", "space_group": "P1", "property": "refractive index and optical absorption", "method": {"name": "r²SCAN+rVV10 by independent particles, moved to HSE06's gap, without excitons, local fields, phonons or spin–orbit coupling", "program": "dft", "known_error": "We have no test on magnets, and in our tests on 54 other crystals with direct gaps over 1.2 eV, it missed the refractive index measured below the gap by 3% on average."}, "notes": ["In a magnet one shift for all transitions is crude, and those within an ion's own shell, which colour many such crystals, are missing. Local fields would lower the index and the absorption most for light polarised perpendicular to its chains.", "The onsets share the error of HSE06's gap. In our one test on a magnet of a 4d or 5d metal HSE06's gap was about 2 eV wider than the measured one, and in 44 magnetic insulators of 3d metals it missed by 0.7 eV on average.", "The remaining notes are on the crystal's structure and ground state.", "Without a U, the gap in r²SCAN+rVV10 of a compound with moments on an open d shell can be several times too narrow.", "r²SCAN+rVV10 can choose the wrong magnetic order, or give one to a crystal that really has none."], "caution": "The crystal's structure or ground state is in some doubt; see the notes after the results.", "values": {"refractive_index_at_long_wavelengths": 2.05, "electronic_permittivity": 4.19, "refractive_index_at_589_nm": 2.18, "refractive_index_at_589_nm_by_polarisation": {"at 51° from b": 1.96, "at 21° from a": 2.01, "nearly perpendicular to the ab plane": 2.52}, "birefringence_at_long_wavelengths": 0.452, "birefringence_at_589_nm": 0.566, "abbe_number": null, "onset_of_direct_absorption_at_1_per_μm_eV": 2.74, "onset_above_band_gap_eV": 0.06, "onset_of_direct_absorption_at_10_per_μm_eV": 3.11, "direct_absorption_at_589_nm_per_μm": 0, "efficiency_of_an_ideal_solar_cell_0.5_μm_thick_by_direct_absorption_percent": 7.9}, "structure": {"cell": {"a": 6.146, "b": 6.155, "c": 7.194, "alpha": 89.15, "beta": 86.91, "gamma": 59.92}, "sites": [["Tc", "1a", 0, 0, 0], ["H", "1a", 0.5011, 0.0166, 0.0292], ["Br", "1a", 0.8277, 0.3262, 0.504], ["Cl", "1a", 0.0105, 0.7125, 0.802], ["Cl", "1a", 0.2544, 0.7221, 0.2095], ["Cl", "1a", 0.3276, 0.015, 0.8346], ["Cl", "1a", 0.6339, 0.0211, 0.1794], ["Cl", "1a", 0.683, 0.338, 0.8213], ["Cl", "1a", 0.957, 0.3472, 0.1878]], "relaxed_in": "r²SCAN+rVV10", "starting_structure": "a calculated one from the Alexandria database"}, "ground_state": {"method": "r²SCAN+rVV10", "program": "dft", "energy_above_hull_meV_per_atom": 32, "magnetic_order": "antiferromagnetic"}, "notes_on_the_results": {"notes": ["Every transition is moved up by 1.12 eV, which makes the least direct gap 2.73 eV, as in HSE06. The band gap in HSE06 is 2.67 eV, and without phonons nothing is absorbed between the two.", "The transition across r²SCAN+rVV10's least direct gap is weak: its Kane energy 2|p|²/m is 0.01 eV, as a mean over polarisations. The first transition at that point whose mean Kane energy is 1 eV or more lies 2.78 eV higher.", "The polarisations' onsets lie close together: their spread, from where one reaches 1 per μm to where all do, is 0.03 eV.", "Up to 10 eV, the mean ε₂, smoothed by 0.1 eV, has peaks of 5.3 at 4.6 eV, 5.2 at 5.7 eV, 3.1 at 6.8 eV and 1.5 at 9.3 eV.", "The mean index rises by 0.1431 from 656 to 486 nm, for an Abbe number of 8.2, which doesn't count, since the crystal absorbs at or near those wavelengths.", "Sunlight (AM1.5G) offers 4.3 mA/cm² above the band gap of 2.67 eV, of which a film 500 nm thick on a mirror, with no reflection at its front, absorbs 3.6 by direct transitions. With only the radiative loss of a perfect absorber with that gap, a film's efficiency would be 7.9%.", "The remaining notes are on the crystal's structure and ground state.", "The crystal's relaxation moved far from the starting structure."]}, "run_times": {"this_property": ["HSE06 single point with band energies (18 atoms, 18 k-points, bands at 7 k-points, spin-polarised): 95 s on 16 vCPUs (Intel Xeon).", "r²SCAN+rVV10 single point with independent-particle optics (18 atoms, 90 k-points, 160 bands, k·p interpolation between the k-points, spin-polarised): 3.4 min on 16 vCPUs (Intel Xeon).", "r²SCAN+rVV10 single point with independent-particle optics (18 atoms, 90 k-points, 1 k-point for the optics, 42 empty bands, spin-polarised): 1.9 min on 16 vCPUs (Intel Xeon).", "Together these used 1.8 vCPU-hours."]}}